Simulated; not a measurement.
{"formula": "CaAg2", "space_group": "Imma", "property": "surface energy and work function", "of": {"face": "(1 0 1)", "termination": "Ca, with 2 Ag at 1.18 Å beneath it as cut"}, "method": {"name": "r²SCAN on a slab", "program": "dft", "known_error": "In our r²SCAN tests, work functions were 0.2 eV too low on average and up to 0.7 (37 faces of 16 crystals), and five elements' mean surface energies within 21% of measurement; compounds' are untested."}, "notes": ["The surface stress is rough: in our test on one face of a metal, it went from 0.8 to 1.9 N/m with the mesh and the thickness.", "The cut breaks 35.3 Ca–Ag (3.23 to 3.43 Å), 5.9 Ag–Ag (2.74 Å) and 5.9 Ca–Ca (3.71 Å) bonds per nm², for the two new faces together.", "The slab is bare and stoichiometric. A learned potential (PET-OMat) chose its cut and starting positions, from which r²SCAN relaxed it. A reconstruction may have been missed, and no other thickness was tried."], "caution": "The crystal's structure or ground state is in some doubt; see the notes after the results.", "structure": {"cell": {"a": 4.688, "b": 7.262, "c": 8.118}, "sites": [["Ca", "4e", 0, 0.25, 0.0466], ["Ag", "8h", 0, 0.0519, 0.6624]], "relaxed_in": "r²SCAN", "starting_structure": "a calculated one from the Materials Project", "slab": {"atoms": 24, "thickness_A": 16.2, "surface_cell": {"a": 5.93, "b": 5.93, "gamma": 104.5}}}, "values": {"surface_energy_J_per_m2": 0.96, "work_function_eV": 2.61, "tensile_surface_stress_averaged_over_directions_N_per_m": 0.3, "outer_atoms_move_out_from_slab_middle_A": {"Ca": -0.39}}, "ground_state": {"method": "r²SCAN", "program": "dft", "energy_above_hull_meV_per_atom": 0, "magnetic_order": "none"}, "notes_on_the_results": {"notes": ["Another cut of this face gives 0.95 J/m².", "The remaining notes are on the crystal's structure and ground state.", "Learned potentials relaxed some other structures of this formula and put them higher, and DFT didn't calculate them, so one may still be lower."]}, "run_times": {"this_property": ["The learned potential PET-OMat, first guess at the structure, which DFT may not use (6 atoms): 11 s on 4 vCPUs (AMD EPYC).", "The learned potential PET-OMat, screening and relaxations of candidate slabs, 3 runs (at most 112 atoms): from 39 s (1 face) to 1.7 min (12 faces) on 16 vCPUs, summing to 3.1 min.", "r²SCAN relaxation in a fixed cell, 6 runs (cell with vacuum): from 19 s (18 atoms, 64 k-points, 3 steps) to 39 s (24 atoms, 49 k-points, 4 steps) on 16 vCPUs (AMD EPYC), summing to 2.8 min.", "r²SCAN single point, 9 runs: from 13 s (6 atoms, 1,536 k-points) to 66 s (24 atoms, 96 k-points, cell with vacuum) on 16 vCPUs (AMD EPYC), summing to 4.7 min.", "Together these used 2.8 vCPU-hours.", "These runs were for 6 cuts of its faces together."]}}